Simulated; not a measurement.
{"formula": "Mg7In12Sn", "space_group": "R-3", "property": "plasma frequency and Fermi velocity", "method": {"name": "r²SCAN", "program": "The DFT code and BoltzTraP2 26.3.1", "known_error": "In our tests on 28 metals, its plasma frequencies missed the measured ones by 13% in the median and were mostly too high, most of all in the magnets Fe and FeSn, at 1.7 and 2.6 times the measured."}, "notes": ["BoltzTraP2 interpolated the bands from 14434 irreducible k-points. The sums over the Fermi surface are at 300 K, without spin–orbit coupling. The plasma frequency is Drude's, unscreened. All electrons are taken to have one mean free path λ, which isn't calculated. Correlations that make electrons heavier are left out."], "values": {"plasma_frequency_eV": 5.51, "rms_fermi_velocity_1e5_m_per_s": 8.25, "resistivity_times_mean_free_path_1e-16_ohm_m2": 14.2, "lowest_plasma_frequency_eV": 5.02, "highest_plasma_frequency_eV": 5.73, "resistivity_times_mean_free_path_along_best_axis_1e-16_ohm_m2": 13.4, "resistivity_times_mean_free_path_along_worst_axis_1e-16_ohm_m2": 16.1}, "structure": {"cell": {"a": 13.451, "c": 9.338}, "sites": [["Mg", "3a", 0, 0, 0], ["Mg", "18f", 0.0595, 0.2445, 0.4227], ["In", "18f", 0.0445, 0.2058, 0.7515], ["In", "18f", 0.0456, 0.2428, 0.0866], ["Sn", "3b", 0, 0, 0.5]], "relaxed_in": "r²SCAN", "starting_structure": "a calculated one from the Alexandria database"}, "ground_state": {"method": "r²SCAN", "program": "dft", "energy_above_hull_meV_per_atom": 67, "magnetic_order": "none"}, "notes_on_the_results": {"notes": ["The plasma frequency is 5.73 eV in the ab plane and 5.02 along c, with a root mean square of 5.51. On their own k-mesh, these sums have 0.42 states per eV and atom at the Fermi level.", "The resistivity times λ is 13.4 × 10⁻¹⁶ Ω m² in the ab plane and 16.1 along c, with a harmonic mean of 14.2."]}, "run_times": {"this_property": ["r²SCAN single point with band energies, 26 runs (20 atoms, 5×5×5 k-mesh): from 14 s (bands at 34 k-points) to 5.3 min (bands at 1,444 k-points) on 16 vCPUs, summing to 55 min.", "BoltzTraP2, band interpolation and Boltzmann transport, 5 runs (20 atoms, 12 bands): from 5 s (34 irreducible k-points) to 19 s (1,618 irreducible k-points) on 4 vCPUs (AMD EPYC), summing to 48 s.", "BoltzTraP2, band interpolation and Boltzmann transport, 2 runs (20 atoms, 12 bands): 71 s (4,692 irreducible k-points) and 17 min (14,434 irreducible k-points) on 32 vCPUs (AMD EPYC).", "Together these used 25 vCPU-hours."]}}